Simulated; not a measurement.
{"formula": "Mg3Nb6O11", "space_group": "P-3m1", "property": "point defect", "of": {"defect": "Cl on O's site", "site": ["O", "2d", "1/3", "2/3", 0.8123]}, "method": {"name": "HSE06 supercell at one k-point, with the atoms held where r²SCAN left them after a search in PBEsol, and corrected for its size", "program": "VASP 6.6.1, with our DFT code for the band gap and the permittivities, and pydefect 0.10.1 for the correction", "known_error": "Twenty donors' levels were 0.13 eV from measured ones on average, but the eight deeper than 0.1 eV were 0.3 off and the worst 1.2."}, "notes": ["Only the nearest neighbours are listed, so longer bonds may be left out."], "caution": "Some of these results are doubtful; see the notes after them.", "values": {"host_band_gap_eV": 1.23, "stable_charges": [1, 0], "further_charges_may_be_stable": true, "transition_levels": [{"charges": "+1/0", "above_valence_band_eV": null, "below_conduction_band_eV": null}]}, "structure": {"cell": {"a": 6.049, "c": 7.467}, "sites": [["Mg", "1a", 0, 0, 0], ["Mg", "2d", "1/3", "2/3", 0.0765], ["Nb", "6i", 0.1544, 0.8456, 0.653], ["O", "2d", "1/3", "2/3", 0.8123], ["O", "3f", 0.5, 0, 0.5], ["O", "6i", 0.1559, 0.8441, 0.1733]], "relaxed_in": "r²SCAN", "starting_structure": "a measured one from the Crystallography Open Database"}, "ground_state": {"method": "r²SCAN", "program": "our DFT code", "energy_above_hull_meV_per_atom": 0, "magnetic_order": "none"}, "notes_on_the_results": {"notes": ["Charges from +1 to −1 were calculated, in a supercell of 60 atoms whose images lie 9.6 Å apart. There, at one mean-value k-point, away from Γ, VASP relaxed ten defect structures with PBEsol, and then, with r²SCAN, the best at each charge that the defect held. A relaxation stops, often at its first step in the second functional, once it is predicted to gain under 4 meV more in the first or 8 meV in the second, and that gain is counted. One that runs out of steps may have up to 50 meV left. The size correction (after Kumagai and Oba) uses a static permittivity of 10.3 to 14.3 by axis. Of three sites it is on the one that is lowest at a charge of +1, by 0.94 and 2.37 eV in PBEsol. Its other charges were started only there, and on another site its levels may differ.", "VASP then ran HSE06 on two of the defect's structures and on the perfect cell, with the atoms held. Those are the states that were stable in r²SCAN or might become so, and the hybrid hasn't tested any other charge. The valence-band top is the perfect cell's highest level, moved by r²SCAN's step from its k-point to the true top, and the gap of 1.2 eV is HSE06's by our DFT code.", "As the Fermi level rises through the gap, the defect's charge goes from +1 to 0. (+1/0) isn't settled: at a charge of 0, not every starting structure settled in the search for a distortion that traps its electron. It isn't known whether the defect can turn negative.", "Counting from the valence-band top, the study from r²SCAN's energies, in the same gap, has (+1/0) not settled.", "At a charge of +1, it has 3 Nb at 2.59 Å, 1 Mg at 2.60 Å and 9 O at 2.89 to 3.11 Å, where O had 1 Mg at 1.97 Å, 3 Nb at 2.22 Å and 6 O at 3.03 Å, and lies 0.5 Å off the site, and one Mg atom has moved 1.2 Å away from the defect's site.", "In HSE06 some of the charge is in a band at a charge of 0, so that state is left out.", "These further numbers aren't settled. A state at a charge of 0 isn't counted, since some of the charge is in a band. If it is counted, then by HSE06's own states, at +1 and 0, (+1/0) lies 0.24 eV below the conduction-band bottom. The energy of so spread an electron depends on the cell. At its one k-point, the perfect crystal's lowest empty level lies 0.06 eV above the conduction-band bottom, and the electron gains up to 0.18 eV by exchange with itself.", "The remaining notes are on the crystal's structure and ground state.", "At its size, the gap in r²SCAN is typically 20 to 40% too narrow, by our tests, and can be under half the real one."]}, "run_times": {"this_property": ["Our DFT code, r²SCAN single point (20 atoms, 36 k-points): 5 s on 4 vCPUs (Intel Xeon 6975P-C).", "Our DFT code, HSE06 single point with band energies (20 atoms, 100 k-points, bands at 2 k-points): 1.9 min on 16 vCPUs (AMD EPYC).", "Our DFT code, r²SCAN single point with band energies (20 atoms, 100 k-points, bands at 4 k-points): 6 s on 4 vCPUs (AMD EPYC).", "Our DFT code, r²SCAN DFPT Γ-point phonons, permittivity and Born charges with their ground state (20 atoms, 5×5×5 k-mesh, 5×5×5 k-mesh for the density and further k-points of its own for the field's response): 3.2 min on 4 vCPUs (Intel Xeon Platinum 8488C).", "pydefect, finite-size charge corrections, 10 runs: 2 to 3 s each on 4 vCPUs, summing to 23 s.", "Its runs, timed or not, include those on the perfect crystal, and the semilocal search for the defect's structures."]}}